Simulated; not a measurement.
{"formula": "CaFeRuGe2", "space_group": "I-4m2", "property": "magnetic moments under pressure", "method": {"name": "r²SCAN, from cells of slightly less and more volume with the shape and atoms relaxed, at 0 K", "program": "dft", "known_error": "In our tests of r²SCAN on three strongly magnetic metals, the net moment's fall with pressure was within 12% of the measured one in two of them, but three times too small in YFe₂, and in 29 crystals whose d ln m/d ln V was 1 or more, another meta-GGA found no magnetic order in half, and typically differed by a factor of two in the rest."}, "notes": ["The remaining notes are on the crystal's structure and ground state.", "r²SCAN puts the magnetic metals Cr, Fe and Co too low in energy beside many of their compounds, so one that has been made can seem unstable, most of all where that element is among its competing phases.", "r²SCAN can give a metal moments that are too large, or that the real one lacks, and can choose the wrong order."], "values": {"log_moment_slope_with_log_volume": 0.5, "hydrostatic_bulk_modulus_GPa": 106}, "structure": {"cell": {"a": 3.988, "c": 10.941}, "sites": [["Ca", "2a", 0, 0, 0], ["Fe", "2c", 0, 0.5, 0.25], ["Ru", "2d", 0, 0.5, 0.75], ["Ge", "4e", 0, 0, 0.3799]], "relaxed_in": "r²SCAN", "starting_structure": "a calculated one from the Alexandria database"}, "ground_state": {"method": "r²SCAN", "program": "dft", "energy_above_hull_meV_per_atom": 19, "magnetic_order": "ferromagnetic"}, "notes_on_the_results": {"notes": ["With 2% less and more volume (steps of 0.02 in ln V), and the shape and atoms relaxed, in the same magnetic order, the pressure changes by +2.24 and −2.01 GPa, which is a bulk modulus of 106 GPa. Each 1% of volume changes a by 0.31% and c by 0.37%.", "The integral of the spin density's size, which is 0.66 μB per atom, changes by −1.03% when squeezed and by +0.96% when stretched, so d ln m/d ln V is 0.50. The net moment changes by −0.002 and −0.001 μB per formula unit."]}, "run_times": {"this_property": ["r²SCAN relaxation in a fixed cell, 5 runs (5 atoms, 972 k-points, spin-polarised): from 10 s (2 steps) to 20 s (3 steps) on 16 vCPUs (AMD EPYC), summing to 79 s."]}}